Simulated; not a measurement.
{"formula": "La2Mn3Cu9As7", "space_group": "P-6", "property": "plasma frequency and Fermi velocity", "method": {"name": "r²SCAN", "program": "The DFT code and BoltzTraP2 26.3.1", "known_error": "In our tests on 28 metals, its plasma frequencies missed the measured ones by 13% in the median and were mostly too high, most of all in the magnets Fe and FeSn, at 1.7 and 2.6 times the measured."}, "notes": ["BoltzTraP2 interpolated the bands from 1263 irreducible k-points. The sums over the Fermi surface are at 300 K, without spin–orbit coupling, averaged over magnetic domains. The plasma frequency is Drude's, unscreened. All electrons are taken to have one mean free path λ, which isn't calculated. Correlations that make electrons heavier are left out.", "These are the figures of the magnetic order that is given, and can change much with that order.", "The remaining notes are on the crystal's structure and ground state.", "r²SCAN can give a metal moments that are too large, or that the real one lacks, and can choose the wrong order."], "caution": "Some of these results are doubtful; see the notes after them.", "values": {"plasma_frequency_eV": 1.02, "rms_fermi_velocity_1e5_m_per_s": 3.17, "resistivity_times_mean_free_path_1e-16_ohm_m2": 158, "lowest_plasma_frequency_eV": 0.75, "highest_plasma_frequency_eV": 1.41, "resistivity_times_mean_free_path_along_best_axis_1e-16_ohm_m2": 83.9, "resistivity_times_mean_free_path_along_worst_axis_1e-16_ohm_m2": 284, "spin_polarisation_of_current_percent": -3}, "structure": {"cell": {"a": 9.901, "c": 4.03}, "sites": [["La", "1a", 0, 0, 0], ["La", "1d", "1/3", "2/3", 0.5], ["Mn", "3j", 0.4479, 0.2138, 0], ["Cu", "3j", 0.0819, 0.6974, 0], ["Cu", "3k", 0.0276, 0.2783, 0.5], ["Cu", "3k", 0.508, 0.4574, 0.5], ["As", "1f", "2/3", "1/3", 0.5], ["As", "3j", 0.0806, 0.4441, 0], ["As", "3k", 0.2483, 0.2201, 0.5]], "relaxed_in": "r²SCAN", "starting_structure": "a measured one from the Crystallography Open Database"}, "ground_state": {"method": "r²SCAN", "program": "dft", "energy_above_hull_meV_per_atom": 24, "magnetic_order": "ferrimagnetic", "kind_of_order_is_decided_in_this_method": false}, "notes_on_the_results": {"notes": ["The plasma frequency is 0.75 eV in the ab plane and 1.41 along c, with a root mean square of 1.02.", "The resistivity times λ is 284 × 10⁻¹⁶ Ω m² in the ab plane and 83.9 along c, with a harmonic mean of 158.", "The mean plasma frequency is 0.71 eV for the majority spin and 0.73 eV for the minority spin, which add in squares. In these sums the two spins have 0.03 and 0.04 states per eV and atom, with root-mean-square velocities of 3.54 and 2.91 × 10⁵ m/s. With one relaxation time, the current's spin polarisation is 3%, in favour of the minority spin.", "In this method it has few carriers, whose number rests on a slight overlap of the bands, so these figures are only rough.", "The remaining notes are on the crystal's structure and ground state.", "The magnetic order is undecided, since the lowest states are too close to rank with confidence.", "A non-collinear magnetic order, of which none was calculated, is likely to be lower.", "In its magnetic order, a distortion shifts atoms by up to 0.03 Å, which is averaged out in the structure that is given."]}, "run_times": {"this_property": ["r²SCAN single point with band energies, 15 runs (21 atoms, 432 k-points, spin-polarised): from 3.9 min (bands at 64 k-points) to 7.1 min (bands at 253 k-points) on 16 vCPUs (AMD EPYC), summing to 81 min.", "BoltzTraP2, band interpolation and Boltzmann transport, 4 runs (21 atoms): from 3 s (12 bands, 64 irreducible k-points) to 9 s (12 bands, 1,263 irreducible k-points) on 4 vCPUs (AMD EPYC), summing to 21 s.", "Together these used 22 vCPU-hours."]}}